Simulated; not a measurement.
{"series": "added N, on bare Cu(110)", "what_changes": "the coverage", "about": "These values are gathered from the members' own records, and the series may have further members that aren't given here. A pair of members is compared in the methods that have both. The methods disagree on it if two put it in opposite orders, each by more than any stated margin, and it's otherwise too close to tell if one is within that margin. Signs are counted likewise. A percentage is null where the mean size is within the margin. Agreement between methods doesn't show that they're right.", "quantities": [{"quantity": "the mean energy of 1/2 N₂(g) → N(surface), in eV", "methods_and_checks": ["r²SCAN+rVV10, on the lowest structures that a search on learned potentials and DFT's relaxations found. A mean or a change counts from the starting surface. RPBE and rev-vdW-DF2 are single points on the r²SCAN+rVV10 structures and lattice, and of those only rev-vdW-DF2 has dispersion. The cell keeps the untreated lattice, so a modified layer can be strained. Energies have no zero-point, thermal or spin–orbit terms, and none is a barrier. Against measurements, r²SCAN+rVV10 overbound atoms on metals by a mean 12% of their bonds (28% for halogens), where RPBE erred by 5%, and its shifts of levels were off by 38%. Both missed our marks."], "members": [{"member": "1.4 per nm², or 1/8 for each (1×1) cell of the unreconstructed face", "note": "The added atoms lie on the surface, and break none of its back bonds.", "r²SCAN+rVV10": 0.77, "RPBE": 1.31, "rev-vdW-DF2": 0.92}, {"member": "2.8 per nm², or 1/4 for each (1×1) cell of the unreconstructed face", "note": "The added atoms lie on the surface, and break none of its back bonds.", "r²SCAN+rVV10": 0.6, "RPBE": 1.32, "rev-vdW-DF2": 0.81}, {"member": "5.6 per nm², or 1/2 for each (1×1) cell of the unreconstructed face", "note": "Back bonds broken in the cell: 12. Added atoms that lie beneath a neighbour: 0. Atoms other than H, N, O, S and halogens that lie over 1.2 Å from the starting places that they best match: 2 Cu (up to 4.2 Å). New bonds among the surface's own atoms: 8 Cu–Cu.", "r²SCAN+rVV10": 0.39, "RPBE": 1.0, "rev-vdW-DF2": 0.59}, {"member": "8.4 per nm², or 3/4 for each (1×1) cell of the unreconstructed face", "note": "Back bonds broken in the cell: 21. Added atoms that lie beneath a neighbour: 3. Atoms other than H, N, O, S and halogens that lie over 1.2 Å from the starting places that they best match: 6 Cu (up to 2.3 Å; 2 lifted by over 1.5 Å, and at most 1.6). New bonds among the surface's own atoms: 5 Cu–Cu.", "r²SCAN+rVV10": 0.39, "RPBE": 1.08, "rev-vdW-DF2": 0.59}, {"member": "11.2 per nm², or 1 for each (1×1) cell of the unreconstructed face", "note": "Back bonds broken in the cell: 20. Added atoms that lie beneath a neighbour: 4. Atoms other than H, N, O, S and halogens that lie over 1.2 Å from the starting places that they best match: 6 Cu (up to 2.3 Å; 2 lifted by over 1.5 Å, and at most 1.7). New bonds among the surface's own atoms: 6 Cu–Cu.", "r²SCAN+rVV10": 0.51, "RPBE": 1.27, "rev-vdW-DF2": 0.73}, {"member": "16.7 per nm², or 3/2 for each (1×1) cell of the unreconstructed face", "note": "Back bonds broken in the cell: 46. Added atoms that lie beneath a neighbour: 10. Atoms other than H, N, O, S and halogens that lie over 1.2 Å from the starting places that they best match: 6 Cu (up to 5.2 Å; 6 lifted by over 1.5 Å, and at most 4.8). New bonds among the surface's own atoms: 16 Cu–Cu. Its own record lists a doubt.", "r²SCAN+rVV10": 0.74, "RPBE": 1.33, "rev-vdW-DF2": 0.9}], "agreement": {"margin": 0.03, "all methods": {"on_each_member's_sign": {"agree": 6, "disagree": 0}, "on_each_pair's_order": {"agree": 11, "disagree": 0, "too_close_to_tell": 4}}, "RPBE against r²SCAN+rVV10": {"on_each_member's_sign": {"agree": 6, "disagree": 0}, "on_each_pair's_order": {"agree": 11, "disagree": 0, "too_close_to_tell": 4}, "mean_difference": 0.652, "mean_absolute_difference_as_percent_of_the_mean_size": 115.0, "mean_absolute_difference_in_changes_between_members_as_percent_of_their_mean_size": 51.6}, "rev-vdW-DF2 against r²SCAN+rVV10": {"on_each_member's_sign": {"agree": 6, "disagree": 0}, "on_each_pair's_order": {"agree": 13, "disagree": 0, "too_close_to_tell": 2}, "mean_difference": 0.19, "mean_absolute_difference_as_percent_of_the_mean_size": 33.5, "mean_absolute_difference_in_changes_between_members_as_percent_of_their_mean_size": 16.4}}}, {"quantity": "the change of the work function, in eV", "methods_and_checks": [{"for": ["1.4 per nm², or 1/8 for each (1×1) cell of the unreconstructed face", "2.8 per nm², or 1/4 for each (1×1) cell of the unreconstructed face"], "about": "r²SCAN+rVV10, on the lowest structures that a search on learned potentials and DFT's relaxations found. A mean or a change counts from the starting surface. RPBE and rev-vdW-DF2 are single points on the r²SCAN+rVV10 structures and lattice, and of those only rev-vdW-DF2 has dispersion. The cell keeps the untreated lattice, so a modified layer can be strained. Energies have no zero-point, thermal or spin–orbit terms, and none is a barrier. Against measurements, r²SCAN+rVV10 overbound atoms on metals by a mean 12% of their bonds (28% for halogens), where RPBE erred by 5%, and its shifts of levels were off by 38%. Both missed our marks."}, {"for": ["5.6 per nm², or 1/2 for each (1×1) cell of the unreconstructed face", "8.4 per nm², or 3/4 for each (1×1) cell of the unreconstructed face", "11.2 per nm², or 1 for each (1×1) cell of the unreconstructed face", "16.7 per nm², or 3/2 for each (1×1) cell of the unreconstructed face"], "about": "r²SCAN+rVV10, on the lowest structures that a search on learned potentials and DFT's relaxations found. A mean or a change counts from the starting surface. RPBE and rev-vdW-DF2 are single points on the r²SCAN+rVV10 structures and lattice, and of those only rev-vdW-DF2 has dispersion. The cell keeps the untreated lattice, so a modified layer can be strained. Energies have no zero-point, thermal or spin–orbit terms, and none is a barrier. Against measurements, r²SCAN+rVV10 overbound atoms on metals by a mean 12% of their bonds (28% for halogens), where RPBE erred by 5%, and its shifts of levels were off by 38%. Both missed our marks. A rebuilt layer's shift of levels depends on the structure that its search ended in, which all the methods share. In 76 such layers a second search moved it by a mean 22% (0.24 eV) in r²SCAN+rVV10, and by up to 2 eV, with a change of sign. It moved 78 plain overlayers' shifts by a mean 4%, and seven of those by 0.05 to 0.5 eV."}], "members": [{"member": "1.4 per nm², or 1/8 for each (1×1) cell of the unreconstructed face", "r²SCAN+rVV10": 0.17, "RPBE": 0.16, "rev-vdW-DF2": 0.17}, {"member": "2.8 per nm², or 1/4 for each (1×1) cell of the unreconstructed face", "r²SCAN+rVV10": 0.08, "RPBE": 0.07, "rev-vdW-DF2": 0.09}, {"member": "5.6 per nm², or 1/2 for each (1×1) cell of the unreconstructed face", "r²SCAN+rVV10": 0.65, "RPBE": 0.59, "rev-vdW-DF2": 0.6}, {"member": "8.4 per nm², or 3/4 for each (1×1) cell of the unreconstructed face", "r²SCAN+rVV10": 0.46, "RPBE": 0.38, "rev-vdW-DF2": 0.41}, {"member": "11.2 per nm², or 1 for each (1×1) cell of the unreconstructed face", "r²SCAN+rVV10": 0.31, "RPBE": 0.24, "rev-vdW-DF2": 0.27}, {"member": "16.7 per nm², or 3/2 for each (1×1) cell of the unreconstructed face", "note": "Its own record lists a doubt.", "r²SCAN+rVV10": 0.72, "RPBE": 0.67, "rev-vdW-DF2": 0.68}], "agreement": {"margin": 0.03, "all methods": {"on_each_member's_sign": {"agree": 6, "disagree": 0}, "on_each_pair's_order": {"agree": 15, "disagree": 0}}, "RPBE against r²SCAN+rVV10": {"on_each_member's_sign": {"agree": 6, "disagree": 0}, "on_each_pair's_order": {"agree": 15, "disagree": 0}, "mean_difference": -0.0467, "mean_absolute_difference_as_percent_of_the_mean_size": 11.7, "mean_absolute_difference_in_changes_between_members_as_percent_of_their_mean_size": 11.3}, "rev-vdW-DF2 against r²SCAN+rVV10": {"on_each_member's_sign": {"agree": 6, "disagree": 0}, "on_each_pair's_order": {"agree": 15, "disagree": 0}, "mean_difference": -0.0283, "mean_absolute_difference_as_percent_of_the_mean_size": 7.9, "mean_absolute_difference_in_changes_between_members_as_percent_of_their_mean_size": 9.4}}}, {"quantity": "the energy to take off Cu(g), in eV", "methods_and_checks": ["r²SCAN+rVV10. Each value is one local removal from the lowest structure that a search found, with ligands from within 5 Å. What stays behind was only relaxed, so a value is an upper bound, and can jump by several eV between members with the atom that was within reach and how well its hole heals. All the methods share those structures, so their agreement doesn't make such a jump a trend in etching. None has been checked against a measurement. RPBE and rev-vdW-DF2 are single points on the r²SCAN+rVV10 structures and lattice, and of those only rev-vdW-DF2 has dispersion. The cell keeps the untreated lattice, so a modified layer can be strained. Energies have no zero-point, thermal or spin–orbit terms, and none is a barrier."], "members": [{"member": "1.4 per nm², or 1/8 for each (1×1) cell of the unreconstructed face", "note": "Bonds cut: 7 Cu–Cu and 1 Cu–N.", "r²SCAN+rVV10": 4.61, "RPBE": 3.37, "rev-vdW-DF2": 4.0}, {"member": "2.8 per nm², or 1/4 for each (1×1) cell of the unreconstructed face", "note": "Bonds cut: 11 Cu–Cu and 1 Cu–N.", "r²SCAN+rVV10": 4.79, "RPBE": 3.33, "rev-vdW-DF2": 4.1}, {"member": "5.6 per nm², or 1/2 for each (1×1) cell of the unreconstructed face", "note": "Bonds cut: 8 Cu–Cu and 1 Cu–N.", "r²SCAN+rVV10": 4.89, "RPBE": 3.52, "rev-vdW-DF2": 4.2}, {"member": "8.4 per nm², or 3/4 for each (1×1) cell of the unreconstructed face", "note": "Bonds cut: 5 Cu–Cu and 2 Cu–N.", "r²SCAN+rVV10": 4.09, "RPBE": 3.31, "rev-vdW-DF2": 3.67}, {"member": "11.2 per nm², or 1 for each (1×1) cell of the unreconstructed face", "note": "Bonds cut: 6 Cu–Cu and 2 Cu–N.", "r²SCAN+rVV10": 4.48, "RPBE": 3.0, "rev-vdW-DF2": 3.79}, {"member": "16.7 per nm², or 3/2 for each (1×1) cell of the unreconstructed face", "note": "Bonds cut: 6 Cu–Cu and 2 Cu–N. Its own record lists a doubt.", "r²SCAN+rVV10": 5.0, "RPBE": 3.49, "rev-vdW-DF2": 4.29}], "agreement": {"margin": 0.03, "all methods": {"on_each_member's_sign": {"agree": 6, "disagree": 0}, "on_each_pair's_order": {"agree": 11, "disagree": 2, "too_close_to_tell": 2}}, "RPBE against r²SCAN+rVV10": {"on_each_member's_sign": {"agree": 6, "disagree": 0}, "on_each_pair's_order": {"agree": 11, "disagree": 2, "too_close_to_tell": 2}, "mean_difference": -1.31, "mean_absolute_difference_as_percent_of_the_mean_size": 28.1, "mean_absolute_difference_in_changes_between_members_as_percent_of_their_mean_size": 74.8}, "rev-vdW-DF2 against r²SCAN+rVV10": {"on_each_member's_sign": {"agree": 6, "disagree": 0}, "on_each_pair's_order": {"agree": 15, "disagree": 0}, "mean_difference": -0.635, "mean_absolute_difference_as_percent_of_the_mean_size": 13.7, "mean_absolute_difference_in_changes_between_members_as_percent_of_their_mean_size": 28.4}}}]}